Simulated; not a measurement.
{"formula": "LaNi2Cu", "space_group": "R-3m", "property": "orbital make-up of the electronic states", "method": {"name": "r²SCAN, with Löwdin's projections of the states", "program": "our DFT code", "known_error": "In our tests on 61 crystals, our DFT code and VASP agreed within 0.05 eV on a centre and 1 point on a share nine times in ten, but another choice of orbitals often changes a share by 10 to 60% of itself, and typically moves a centre by 0.1 eV, or by 0.3 for an early metal's d and 0.7 for a metal's p."}, "notes": ["Our DFT code projects the states on free atoms' orbitals, made orthogonal by Löwdin's method, and our own script averages over energy, so counts and shares are approximate.", "A shell's centre is the mean energy of the middle 80% of its filled states, over all its element's atoms, and its marks are the means around their 10% and 90% points. Its count includes its share of the bonds, so a formally empty shell has one too.", "Energies are from the Fermi level, and states are counted down to −12 eV, or −17 for La 5d. A shell may have gaps between its marks, so its centre is a mean and needn't be a level. Weight in a distant band can pull a mark far out, and the centre too.", "Densities of states are of both spins, and are converged to about 5%, except beside narrow peaks and in dips. Those at the Fermi level are averaged over about 0.1 eV, so beside a steep edge they take in its tail.", "The rest of the states lies in shells that aren't named, such as most elements' outer s, or in no orbital, as between the atoms. Most metals' empty p shells aren't projected on, so their neighbours' counts and shares take in part of that weight.", "The d shell of La is wide enough to take in part of the neighbours' states, so its weight in the filled states and at the Fermi level can be too high.", "The f shell of La is empty in the free atom, so its count is mixed in from other states, and its weight in the filled states and at the Fermi level depends much on the projection."], "values": {"filled_shells": {"La 5d": {"electrons_per_atom": 2.3, "centre_eV": -2.54, "lower_mark_eV": -4.9, "upper_mark_eV": -0.5}, "La 4f": {"electrons_per_atom": 0.2, "centre_eV": -1.88, "lower_mark_eV": -3.6, "upper_mark_eV": -0.6}, "Ni 3d": {"electrons_per_atom": 8.9, "centre_eV": -1.8, "lower_mark_eV": -3.4, "upper_mark_eV": -0.7}, "Cu 3d": {"electrons_per_atom": 9.7, "centre_eV": -3.11, "lower_mark_eV": -4.0, "upper_mark_eV": -1.6}}, "states_at_the_fermi_level_per_eV_per_atom": 0.63, "mean_states_per_eV_per_atom_in_ranges_from_the_fermi_level": {"−1.5 to 0 eV": 1.45, "−0.3 to 0 eV": 0.67, "0 to 0.3 eV": 0.58, "0 to 1.5 eV": 0.68}, "shares_at_the_fermi_level_percent": {"Ni 3d": 40, "La 5d": 29, "Cu 3d": 7, "La 4f": 2, "the rest": 22}, "states_at_the_fermi_level_per_eV_per_atom_of_its_element": {"La 5d": 0.73, "La 4f": 0.047, "Ni 3d": 0.5, "Cu 3d": 0.17}}, "structure": {"cell": {"a": 4.151, "c": 14.054}, "sites": [["La", "3a", 0, 0, 0], ["Ni", "6c", 0, 0, 0.1895], ["Cu", "3b", 0, 0, 0.5]], "relaxed_in": "r²SCAN", "starting_structure": "a calculated one from the Alexandria database"}, "ground_state": {"method": "r²SCAN", "program": "our DFT code", "energy_above_hull_meV_per_atom": 14, "magnetic_order": "none"}, "notes_on_the_results": {"notes": ["Within 1.5 eV of the Fermi level the density of states, per eV and atom and averaged over about 0.1 eV, is highest (2.78) at the lower end of that range. Within 1.5 eV of the Fermi level it is lowest (0.43) at +0.35 eV."]}, "run_times": {"this_property": ["Our DFT code, r²SCAN single point with density of states (4 atoms, 10×10×10 k-mesh, 19×19×19 k-mesh for the density of states): 50 s on 4 vCPUs (AMD EPYC)."]}}